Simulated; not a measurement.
{"formula": "Rb2FeF5", "space_group": "Pnma", "property": "magnetic ordering temperature, exchange couplings and magnons", "method": {"name": "r²SCAN+U (U = 2.5 eV on Fe) fit to collinear orders' energies, with a classical Monte Carlo", "program": "The DFT code and UppASD 6.0.2", "known_error": "On oxides and fluorides with a U it was mostly too low, and came within a quarter of the measured ordering temperature for 7 of 9 in our first test but only 1 of 11 in a second, where it gave 0.1 to 2 times the measured one, and it was far too high for a ferromagnetic iodide."}, "notes": ["The couplings are from the energies of collinear orders, with the relaxed crystal held. 15 runs were made, in cells of up to 64 atoms. The k-meshes have 8 to 16 points.", "The magnons are from linear spin-wave theory without anisotropy.", "The Curie–Weiss temperature is much rougher than an ordering temperature, and can have the wrong sign where couplings compete.", "A coupling's neighbours are the number of such pairs that an atom of its first site has, on average.", "With the same couplings, quantum spins S would have mean-field and Curie–Weiss temperatures (S + 1)/S times as large as these classical ones.", "With a U the couplings and magnons may still be too strong. Classical spins order too low, which can hide that in the temperature.", "The remaining notes are on the crystal's structure and ground state.", "In our tests on five chlorides and bromides, the gap in r²SCAN with a U was up to 1.5 eV too narrow. We have tested no fluoride, whose gap may be several eV too narrow.", "r²SCAN+U can choose the wrong magnetic order, or give one to a crystal that really has none."], "caution": "Some of these results are doubtful; see the notes after them.", "structure": {"cell": {"a": 7.529, "b": 5.816, "c": 12}, "sites": [["Rb", "4c", 0.0146, 0.25, 0.2231], ["Rb", "4c", 0.3452, 0.25, 0.9156], ["Fe", "4c", 0.336, 0.25, 0.564], ["F", "4a", 0, 0, 0], ["F", "4c", 0.2179, 0.25, 0.4207], ["F", "4c", 0.486, 0.25, 0.691], ["F", "8d", 0.1886, 0.0106, 0.6183]], "relaxed_in": "r²SCAN+U (U = 2.5 eV on Fe)", "starting_structure": "a measured one from the Crystallography Open Database"}, "values": {"neel_temperature_K": null, "mean_field_temperature_K": 125, "curie_weiss_temperature_K": -128, "model_keeps_the_order": true, "magnon_bandwidth_meV": 13, "fastest_magnon_speed_km_per_s": 5.6, "slowest_magnon_speed_km_per_s": 0.46, "mean_spins_with_what_they_induce_μB": {"Fe": 5.0}, "chief_couplings": [{"pair": "Fe–Fe", "distance_Å": 4.11, "neighbours": 2, "spins": "opposed", "J_meV": -16.3}, {"pair": "Fe–Fe", "distance_Å": 5.82, "neighbours": 2, "spins": "parallel", "J_meV": -0.18}, {"pair": "Fe–Fe", "distance_Å": 5.84, "neighbours": 2, "spins": "opposed", "J_meV": -0.03}, {"pair": "Fe–Fe", "distance_Å": 6.03, "neighbours": 2, "spins": "opposed", "J_meV": -0.02}, {"pair": "Fe–Fe", "distance_Å": 6.79, "neighbours": 4, "spins": "parallel", "J_meV": 0.0}, {"pair": "Fe–Fe", "distance_Å": 8.24, "neighbours": 4, "spins": "opposed", "J_meV": 0.0}]}, "measured": ["Measured: Curie-Weiss temperature -125 K (Curie-Weiss fit above 220 K)."], "ground_state": {"method": "r²SCAN+U", "program": "dft", "energy_above_hull_meV_per_atom": 0, "magnetic_order": "antiferromagnetic"}, "notes_on_the_results": {"notes": ["They are fitted to E = −Σ J e·e over pairs of unit vectors, so a positive J favours parallel spins. There are 7 couplings, out to 8.2 Å, which take in those of longer bonds. Of the couplings, 1 is too small to tell from none, and taken as none. The fit misses the energies by 0.00 meV per spin, where those energies span 33 meV per spin.", "All of one atom's couplings add up to: Fe +32.4 meV. In such a sum each counts as positive where it favours this order. In the model, parallel spins lie 33 meV per spin above this order, with the structure held.", "In the model this order is stable against every small turn, so no spiral, canting or other order lies lower.", "In a classical Monte Carlo (UppASD) it orders at 9.0 K, against 125 K in mean field. Its couplings of over a twentieth of the strongest join the spins only into chains. The Monte Carlo's figure then rests on what little holds the order together, and on the shape of the sample that was simulated, so it isn't given as a value. Whether and where the real crystal orders would also depend on quantum fluctuations and on the anisotropy, which is left out."]}, "run_times": {"this_property": ["r²SCAN+U single point, 3 runs (32 atoms, 16 k-points, spin-polarised): 36 to 55 s each on 4 vCPUs (AMD EPYC), summing to 2.4 min.", "r²SCAN+U single point, 12 runs (spin-polarised): from 17 s (32 atoms, 16 k-points) to 31 s (64 atoms, 12 k-points) on 16 vCPUs, summing to 4.6 min.", "UppASD, classical Heisenberg Monte Carlo temperature scan with the model's ground state and spin waves (4 spins and 32 couplings per cell, supercells of some thousands of spins): 24 s on 16 vCPUs (AMD EPYC).", "Together these used 90 vCPU-minutes."]}}